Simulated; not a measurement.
{"formula": "HfV4Ru5", "space_group": "P4/mmm", "property": "plasma frequency and Fermi velocity", "method": {"name": "r²SCAN", "program": "The DFT code and BoltzTraP2 26.3.1", "known_error": "In our tests on 28 metals, its plasma frequencies missed the measured ones by 13% in the median and were mostly too high, most of all in the magnets Fe and FeSn, at 1.7 and 2.6 times the measured."}, "notes": ["BoltzTraP2 interpolated the bands from 8910 irreducible k-points. The sums over the Fermi surface are at 300 K, without spin–orbit coupling. The plasma frequency is Drude's, unscreened. All electrons are taken to have one mean free path λ, which isn't calculated. Correlations that make electrons heavier are left out.", "These are the figures of the magnetic order that is given, and can change much with that order.", "The remaining notes are on the crystal's structure and ground state.", "r²SCAN can give a metal moments that are too large, or that the real one lacks, and can choose the wrong order."], "caution": "The crystal's structure or ground state is in some doubt; see the notes after the results.", "values": {"plasma_frequency_eV": 3.72, "rms_fermi_velocity_1e5_m_per_s": 2.91, "resistivity_times_mean_free_path_1e-16_ohm_m2": 11.9, "lowest_plasma_frequency_eV": 2.06, "highest_plasma_frequency_eV": 4.31, "resistivity_times_mean_free_path_along_best_axis_1e-16_ohm_m2": 8.96, "resistivity_times_mean_free_path_along_worst_axis_1e-16_ohm_m2": 36.0}, "structure": {"cell": {"a": 2.979, "c": 15.917}, "sites": [["Hf", "1a", 0, 0, 0], ["V", "2g", 0, 0, 0.2117], ["V", "2g", 0, 0, 0.4044], ["Ru", "1d", 0.5, 0.5, 0.5], ["Ru", "2h", 0.5, 0.5, 0.127], ["Ru", "2h", 0.5, 0.5, 0.3124]], "relaxed_in": "r²SCAN", "starting_structure": "a calculated one from the Alexandria database"}, "ground_state": {"method": "r²SCAN", "program": "dft", "energy_above_hull_meV_per_atom": 68, "magnetic_order": "antiferromagnetic", "kind_of_order_is_decided_in_this_method": false}, "notes_on_the_results": {"notes": ["The plasma frequency is 4.31 eV in the ab plane and 2.06 along c, with a root mean square of 3.72. On their own k-mesh, these sums have 0.88 states per eV and atom at the Fermi level.", "The resistivity times λ is 8.96 × 10⁻¹⁶ Ω m² in the ab plane and 36.0 along c, with a harmonic mean of 11.9.", "The remaining notes are on the crystal's structure and ground state.", "The magnetic order is undecided, since the lowest states are too close to rank with confidence."]}, "run_times": {"this_property": ["r²SCAN single point with band energies, 67 runs (20 atoms, 338 k-points, spin-polarised): from 46 s (bands at 42 k-points) to 3.0 min (bands at 278 k-points) on 16 vCPUs, summing to 2.0 h.", "BoltzTraP2, band interpolation and Boltzmann transport, 5 runs (20 atoms): from 7 s (48 bands, 42 irreducible k-points) to 28 s (54 bands, 1,265 irreducible k-points) on 4 vCPUs (Intel Xeon), summing to 73 s.", "BoltzTraP2, band interpolation and Boltzmann transport, 2 runs (20 atoms, 54 bands): 1.9 min (3,472 irreducible k-points) and 8.4 min (8,910 irreducible k-points) on 32 vCPUs (AMD EPYC).", "Together these used 38 vCPU-hours."]}}